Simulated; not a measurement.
{"formula": "AgAsSe", "space_group": "Pnma", "property": "Bader charges", "method": {"name": "r²SCAN+rVV10, with Bader's analysis of the density", "program": "our DFT code", "known_error": "In our tests on over 100 crystals, our DFT code's and VASP's mean charges of an element differed by 0.01 e in the median, and by about 0.3 e at most, in perchlorates, where our DFT code's match a calculation with all the electrons."}, "notes": ["A Bader charge is not an oxidation state: in a salt it's usually smaller, and in an alloy it also counts how the atoms share the space.", "Our own script averages the atoms' charges, and gives any maximum of the density on a bond between two like atoms of a non-metal or metalloid to those atoms.", "Electrons between the atoms, as in an electride, count as an atom's unless the density has a maximum there.", "The remaining notes are on the crystal's structure and ground state.", "r²SCAN+rVV10 puts Cu's and Ag's filled d levels too high, so such a compound's gap is typically 0.6 to 1.1 eV too narrow, and can close."], "structure": {"cell": {"a": 12.335, "b": 3.944, "c": 6.188}, "sites": [["Ag", "4c", 0.1579, 0.25, 0.0788], ["As", "4c", 0.0121, 0.25, 0.3721], ["Se", "4c", 0.3404, 0.25, 0.2985]], "relaxed_in": "r²SCAN+rVV10", "starting_structure": "a calculated one from the Materials Project"}, "values": {"mean_charges_e": {"Ag": 0.29, "As": 0.19, "Se": -0.47}, "mean_basin_volumes_Å3": {"Ag": 23.4, "As": 23.5, "Se": 28.3}}, "ground_state": {"method": "r²SCAN+rVV10", "program": "our DFT code", "energy_above_hull_meV_per_atom": 48, "magnetic_order": "none"}, "run_times": {"this_property": ["Our DFT code, r²SCAN+rVV10 single point with Bader charges (12 atoms, 288 k-points): 18 s on 16 vCPUs (AMD EPYC)."]}}